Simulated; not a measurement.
{"formula": "LaCrO3", "space_group": "R-3c", "property": "magnetic ordering temperature, exchange couplings and magnons", "method": {"name": "r²SCAN linear response, with a classical Monte Carlo", "program": "The DFT code and UppASD 6.0.2", "known_error": "On insulators it came within a fifth of the measured ordering temperature for 10 of 16 in our first test, but within a quarter for only 3 of 11 in a second, where it gave 0.5 to 5 times the measured one."}, "notes": ["The spins are turned slightly, with all the electrons free to relax, and the energy is mapped on E = −Σ J e·e over pairs of unit vectors, so a positive J favours parallel spins.", "The magnons are from linear spin-wave theory without anisotropy.", "The response is on a k-mesh of 243 points, with 112 empty bands and a smearing of 0.05 eV.", "The response leaves out the U with which the crystal was relaxed.", "The Curie–Weiss temperature is much rougher than an ordering temperature, and can have the wrong sign where couplings compete.", "A coupling's neighbours are the number of such pairs that an atom of its first site has, on average.", "With the same couplings, quantum spins S would have mean-field and Curie–Weiss temperatures (S + 1)/S times as large as these classical ones.", "For Cr, Mn, Fe and Ni, r²SCAN's couplings are about 1.1 to 1.7 times too strong (judging by Alaei et al., arXiv:2504.15764). Classical spins order too low, which partly hides that in the temperature.", "The remaining notes are on the crystal's structure and ground state.", "In our tests on oxides, the gap in r²SCAN with a U missed measured ones by 0.5 eV on average, and was about as often too wide as too narrow.", "r²SCAN+U can choose the wrong magnetic order, or give one to a crystal that really has none."], "values": {"neel_temperature_K": 232, "mean_field_temperature_K": 323, "curie_weiss_temperature_K": -353, "model_keeps_the_order": true, "magnon_bandwidth_meV": 58, "fastest_magnon_speed_km_per_s": 20, "mean_spins_with_what_they_induce_μB": {"Cr": 2.93}, "chief_couplings": [{"pair": "Cr–Cr", "distance_Å": 3.89, "neighbours": 6, "spins": "opposed", "J_meV": -14.5}, {"pair": "Cr–Cr", "distance_Å": 5.46, "neighbours": 6, "spins": "parallel", "J_meV": -0.46}, {"pair": "Cr–Cr", "distance_Å": 5.53, "neighbours": 6, "spins": "parallel", "J_meV": -0.37}]}, "measured": ["Measured on LaCrO3 (perovskite, Pnma): Curie-Weiss temperature -576 K.", "Measured on LaCrO3 (orthorhombic distorted perovskite, Pnma): Curie-Weiss temperature -430 K (magnetic susceptibility).", "Measured on LaCrO3 (orthorhombic, Pnma): Néel temperature 290 K (G-type).", "Measured on LaCrO3 (Pnma): Néel temperature 282 K (Cr sublattice ordering)."], "structure": {"cell": {"a": 5.534, "c": 13.298}, "sites": [["La", "6a", 0, 0, 0.25], ["Cr", "6b", 0, 0, 0], ["O", "18e", 0.438, 0, 0.25]], "relaxed_in": "r²SCAN+U (U = 1 eV on Cr)", "starting_structure": "a calculated one from the Materials Project"}, "ground_state": {"method": "r²SCAN+U", "program": "dft", "energy_above_hull_meV_per_atom": 0, "magnetic_order": "antiferromagnetic"}, "notes_on_the_results": {"notes": ["In this calculation it is an insulator.", "All of one atom's couplings add up to: Cr +83.6 meV. In such a sum each counts as positive where it favours this order. The model fades them out between 7 and 14 Å, and each sum is of the faded ones, though the chief couplings are given whole. In the model, parallel spins lie 87 meV per spin above this order, with the structure held.", "In the model this order is stable against every small turn, so no spiral, canting or other order lies lower."]}, "run_times": {"this_property": ["r²SCAN single point (10 atoms, 5×5×5 k-mesh, spin-polarised, light settings): 8 s on 4 vCPUs (AMD EPYC).", "r²SCAN single point with exchange couplings (10 atoms, 243 k-points, spin-polarised): 79 s on 16 vCPUs (AMD EPYC).", "UppASD, classical Heisenberg Monte Carlo temperature scan with the model's ground state and spin waves (2 spins and 190 couplings per cell, supercells of some thousands of spins): 19 s on 16 vCPUs (Intel Xeon).", "Together these used 27 vCPU-minutes."]}}